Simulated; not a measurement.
{"formula": "Sr6Zn2Sn", "space_group": "Immm", "property": "magnetic ground state among collinear orders", "method": {"name": "r²SCAN", "program": "dft", "known_error": "On metals with no moment on V to Ni or in an f shell in our tests, it told rightly whether a magnet has a net moment or is an antiferromagnet in 4 of 7, gave moments to 7 of 18 that have no magnetic order, and made weak magnets' moments several times too large. Its competing phases and elements may have used any of our builds. Put on one zero, their energies agreed within 0.13 meV per atom in nine of ten, but about one magnetic run in fifty ended in another state."}, "notes": ["The moments are spins alone, and a site's is that within a sphere whose radius is about 0.4 of its atom's shortest bond.", "A label such as Zn1 counts that element's sites, in the structure's order.", "The values with spin–orbit coupling rest on a further run, with no atom moved and the spins started along c. All the others leave it out.", "r²SCAN can give a metal moments that are too large, or that the real one lacks, and can choose the wrong order."], "caution": "Some of these results are doubtful; see the notes after them.", "structure": {"cell": {"a": 10.653, "b": 11.209, "c": 11.448}, "sites": [["Sr", "8l", 0, 0.3102, 0.2483], ["Sr", "8m", 0.1925, 0, 0.1663], ["Sr", "8n", 0.2734, 0.3232, 0], ["Zn", "4g", 0, 0.1656, 0], ["Zn", "4i", 0, 0, 0.3908], ["Sn", "2b", 0, 0.5, 0.5], ["Sn", "2d", 0.5, 0, 0.5]], "relaxed_in": "r²SCAN", "starting_structure": "a calculated one from the Alexandria database"}, "values": {"magnetic_order": "antiferromagnetic", "kind_of_order_is_decided_in_this_method": true, "net_moment_μB_per_formula_unit": 0.0, "site_moments_μB": {"Zn1": [0.18, -0.18], "Zn2": [0.04, -0.04]}, "with_spin_orbit": {"sizes_of_spin_moments_μB": {"Zn": {"from": 0.04, "to": 0.18}}}, "without_it_on_the_same_k_points": {"sizes_of_spin_moments_μB": {"Zn": {"from": 0.04, "to": 0.18}}}, "list_of_orders": [{"order": "the ground state's order (spins opposed in none of the Zn1–Zn1 pairs at 7.46 Å and half at 8.04 Å)", "energy_meV_per_magnetic_atom": -21}, {"order": "parallel spins", "energy_meV_per_magnetic_atom": 0}, {"order": "spins opposed in all of the Zn1–Zn1 pairs at 7.46 Å and half at 8.04 Å", "energy_meV_per_magnetic_atom": 0.4}, {"order": "spins opposed in none of the Zn1–Zn1 pairs at 7.46 Å and all at 8.04 Å", "energy_meV_per_magnetic_atom": 6.7}]}, "ground_state": {"method": "r²SCAN", "program": "dft", "energy_above_hull_meV_per_atom": 45}, "notes_on_the_results": {"notes": ["By their coarse meshes of k-points, the list's energies can be several meV off.", "Spins are parallel out to 7.50 Å, and opposed in half of the Zn1–Zn1 pairs at 8.04 Å and in half at 9.62 Å. The spins form alternating (101) layers, 7.8 Å apart.", "This is the lowest state found from nine collinear starts. The list's distances and energies, per magnetic atom, are from rougher runs with fewer k-points, on the structure relaxed from parallel spins. With the two compared states relaxed and with the full k-points, this state lies 26 meV per magnetic atom below the state whose large Zn spins are parallel. The list leaves out the state without moments, which lies at +24. The atoms that count as magnetic here are half of the Zn.", "In its magnetic order, a distortion shifts atoms by up to 0.02 Å, which is averaged out in the structure that is given."]}}